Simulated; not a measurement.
{"formula": "In3(PO4)2", "space_group": "I-43d", "property": "point defect", "of": {"defect": "N on O's site", "site": ["O", "16c", 0.214, 0.214, 0.214]}, "method": {"name": "r²SCAN supercell at one k-point, searched from several starting structures in PBEsol, corrected for its size, and set against HSE06's band edges", "program": "VASP 6.6.1, with our DFT code for the band edges and the permittivity, and pydefect 0.10.1 for the correction", "known_error": "Twenty-four acceptors' levels were 0.26 eV from measured ones on average, and mostly too deep; formation energies were 0.5 eV off for Schottky and Frenkel pairs, nearly all in halides, and a like calculation of neutral oxygen vacancies was 0.8 eV off."}, "notes": ["Only the nearest neighbours are listed, so longer bonds may be left out.", "The remaining notes are on the crystal's structure and ground state.", "The gap in r²SCAN is typically 20 to 30% too narrow, by our tests."], "caution": "Some of these results are doubtful; see the notes after them.", "values": {"stable_charges": null, "transition_levels": null, "formation_energy_with_fermi_level_at_valence_band_top_eV": null, "formation_energy_with_fermi_level_in_mid_gap_eV": null}, "structure": {"cell": {"a": 11.165}, "sites": [["In", "24d", 0.2558, 0, 0.25], ["P", "16c", 0.0452, 0.0452, 0.0452], ["O", "16c", 0.214, 0.214, 0.214], ["O", "48e", 0.0376, 0.3812, 0.1263]], "relaxed_in": "r²SCAN", "starting_structure": "a measured one from the Crystallography Open Database"}, "ground_state": {"method": "r²SCAN", "program": "our DFT code", "energy_above_hull_meV_per_atom": 0, "magnetic_order": "none"}, "notes_on_the_results": {"notes": ["Charges from +3 to −1 were calculated, in a supercell of 52 atoms whose images lie 9.7 Å apart. There, at one mean-value k-point, away from Γ, VASP relaxed 16 defect structures with PBEsol, and then, with r²SCAN, the best at each charge that the defect held. A relaxation stops, often at its first step in the second functional, once it is predicted to gain under 4 meV more in the first or 8 meV in the second, and that gain is counted. One that runs out of steps may have up to 50 meV left. The size correction (after Kumagai and Oba) uses a static permittivity of 24. Of two sites it is on the one that is lowest at a charge of −1, by 0.71 eV in PBEsol. Its other charges were started only there, and on another site its levels may differ.", "The band edges are HSE06's, by our DFT code, 4.5 eV apart. Aligned by the mean electrostatic potential, HSE06's valence-band top lies 0.44 eV below r²SCAN's, and its conduction-band bottom 0.28 eV above r²SCAN's, whose gap is 3.76 eV with the supercell's settings. Unless it is said below, a deep level stays put while those edges move, so its depth changes by that edge's shift.", "The defect's levels aren't settled, since at a charge of +3 and +1 the whole cell rearranged. Started from the same rearrangement, the perfect supercell gains nothing that matters in PBEsol, so the rearrangement is the defect's own, and reaches too far for this cell.", "The study goes on without counting those runs of the defect, so none of the numbers below is settled. That leaves no calculated state at a charge of +3, though one there may be stable. It may lie far lower, so any formation energy below may be far too high, and any charge beyond those that were calculated is a guess. As the Fermi level rises through the gap, the defect's charge goes from 0 to −1. (0/−1) lies 1.18 eV above the valence-band top and 3.31 eV below the conduction-band bottom: its hole traps itself on a bonded pair of In that were 2.65 Å apart. That comes from the closed shell's own orbital, counted from the band edge, which avoids the self-interaction that spreads such a carrier. This level moves with that edge, so HSE06's shift is no part of its depth. In our tests a carrier that spreads this far over its neighbours came out 0.2 to 0.3 eV too deep in a cell of the usual size. A missing state could only deepen the acceptor level.", "At a charge of −1, it has 1 P at 1.62 Å, where O had 1 P at 1.57 Å. At a charge of 0 the defect has the trapped hole. It is shared by two In that were already bonded, and hold 32% and 23% of its orbital. Their bond lengthens from 2.65 to 2.88 Å. The first In's 4 bonds to O, of 2.10 to 2.50 Å, shorten by between 0.02 and 0.07 Å.", "Formation energy, not settled: 0.78 eV with the Fermi level in mid-gap (1.85 eV at the valence-band top and −1.46 eV at the conduction-band bottom), under the conditions of growth that favour the defect most, with chemical potentials, counted from the elements at 0 K, of −1.03 eV for N and −3.21 eV for O, in equilibrium with elemental In, N₂ gas at 1000 K and 1 bar and solid InP from the Materials Project. Where the energy is below zero, the defect would form until it had moved the Fermi level.", "At a charge of 0 the defect can capture an electron from the conduction-band bottom, which frees 3.31 eV. Its luminescence isn't settled, since its levels aren't, so these numbers are only for information. The atoms then move, by 6.2 amu^½ Å in mass-weighted distance, and give 1.08 eV to phonons, so the emission peaks at 2.23 eV. Of that relaxation, 0.46 eV is the correction for the cell's size, mostly for the ions' polarisation beyond it. The motion and its forces are only those within the cell. By the forces that set off that motion, the phonons' mean energy is 52 meV, and so the Huang–Rhys factor is 21. That makes the band 0.55 eV wide at half its height in the cold, and 0.64 eV at 300 K. The two states' parabolas cross 1.2 eV up, which is the classical barrier to capture without light. Any error in HSE06's gap passes into these energies.", "At a charge of +3 and +1 at least one starting structure didn't settle, or rearranged the whole cell, and is left out.", "These further numbers aren't settled. States at a charge of +3 and +1 aren't counted, since the whole cell rearranged. If they are counted, then by r²SCAN's own states, at +3, +2, +1, 0 and −1, without the trapped one, (+3/+1) lies 1.14 eV above the valence-band top, and (+1/−1) lies 1.26 eV above the valence-band top."]}, "run_times": {"this_property": ["Our DFT code, r²SCAN single point (52 atoms, 3×3×3 k-mesh): 27 s on 4 vCPUs (AMD EPYC).", "Our DFT code, HSE06 single point with band energies (52 atoms, 2×2×2 k-mesh, bands at 1 k-point): 2.1 min on 16 vCPUs (AMD EPYC).", "Our DFT code, r²SCAN single point with band energies (52 atoms, 3×3×3 k-mesh, bands at 4 k-points): 16 s on 16 vCPUs (AMD EPYC).", "Our DFT code, r²SCAN DFPT Γ-point phonons, permittivity and Born charges with their ground state (52 atoms, 3×3×3 k-mesh, further k-points of its own for the field's response): 2.8 min on 16 vCPUs (AMD EPYC).", "pydefect, finite-size charge corrections, 33 runs: 2 to 4 s each on 4 vCPUs (AMD EPYC), summing to 84 s.", "Its runs, timed or not, include those on the perfect crystal, and any on an element, but not those behind its hull of competing phases."]}}